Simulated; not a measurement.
{"formula": "La6IrO12", "space_group": "R-3", "property": "electric field gradients and quadrupole couplings", "method": {"name": "r²SCAN", "program": "dft", "known_error": "These runs use the DFT code's usual PAW data, as the ground state did."}, "notes": ["The gradients are for atoms at rest. Vzz is the tensor's principal value of largest size. A coupling is the size of eQVzz/h, for the isotope's tabulated quadrupole moment Q (Stone, IAEA, INDC(NDS)-0833, 2021). A site's number counts its element's sites in the structure's order.", "Spin–orbit coupling is left out, which can move the gradients at and beside Ir. In our tests it moved some heavy elements' by next to nothing, and Bi's in Bi₂Se₃ by over half.", "The gradients are those of the magnetic state, whose order, uneven filling of the orbitals or slight distortion can give a site a gradient or an asymmetry that the structure's symmetry forbids. Where it makes a site's atoms differ, the largest is given. An NQR line leaves out the hyperfine field of that order, which would split it.", "The gradient at Ir depends on how its open d shell is filled, which spin–orbit coupling, left out here, can change. In our tests on four salts of Fe with nearly degenerate d orbitals, the splittings were mostly 1.6 to 3 times too large.", "The remaining notes are on the crystal's structure and ground state.", "With spin–orbit coupling a gap in r²SCAN is usually too narrow, so it needn't be nearer the real one than the gap without.", "The magnetic orders were compared without spin–orbit coupling, which is strong on Ir, and can change which is lowest.", "r²SCAN can choose the wrong magnetic order, or give one to a crystal that really has none."], "caution": "Some of these results are doubtful; see the notes after them.", "structure": {"cell": {"a": 10.309, "c": 9.925}, "sites": [["La", "18f", 0.0478, 0.2556, 0.6489], ["Ir", "3a", 0, 0, 0], ["O", "18f", 0.0375, 0.2279, 0.405], ["O", "18f", 0.042, 0.1771, 0.8941]], "relaxed_in": "r²SCAN", "starting_structure": "a calculated one from the Alexandria database"}, "values": {"sites": {"La": {"Vzz_1e21_V_per_m2": -20.1, "asymmetry": 0.56, "isotope": "139La", "quadrupole_coupling_size_MHz": 100, "highest_NQR_line_MHz": 20.8}, "Ir": {"Vzz_1e21_V_per_m2": 7.19, "asymmetry": 0.0, "Vzz_axis": "along c", "isotope": "191Ir", "quadrupole_coupling_size_MHz": 142, "highest_NQR_line_MHz": 71.0}, "O1": {"Vzz_1e21_V_per_m2": 1.94, "asymmetry": 0.82, "isotope": "17O", "quadrupole_coupling_size_MHz": 1.2, "highest_NQR_line_MHz": 0.328}, "O2": {"Vzz_1e21_V_per_m2": 7.54, "asymmetry": 0.07, "isotope": "17O", "quadrupole_coupling_size_MHz": 4.66, "highest_NQR_line_MHz": 1.4}}}, "ground_state": {"method": "r²SCAN", "program": "dft", "energy_above_hull_meV_per_atom": 0, "magnetic_order": "antiferromagnetic"}, "notes_on_the_results": {"notes": ["By Löwdin's projections in the DFT code, Ir's d orbitals hold 6.51 electrons, and dxy + dx²−y² − (dxz + dyz)/2 − dz² is −0.07, with z along the axis of Vzz. These counts move charge from anions to cations, so they compare only between sites with like neighbours, and to about 0.03 electron. A positive imbalance makes Vzz more positive, but uneven p orbitals, which aren't counted, often outweigh it.", "The gradient at Ir is less sure than the known error says.", "Where the asymmetry is near 1, Vzz's sign and axis say little.", "The remaining notes are on the crystal's structure and ground state.", "The ground state's band edges weren't searched for again with spin–orbit coupling, so its gap with that may be too wide.", "Without a U, the gap in r²SCAN of a compound with moments on an open d shell can be several times too narrow."]}, "run_times": {"this_property": ["r²SCAN single point with electric field gradients (38 atoms, 81 k-points, spin-polarised): 24 s on 16 vCPUs (Intel Xeon).", "r²SCAN single point (38 atoms, 81 k-points, spin-polarised): 26 s on 16 vCPUs (AMD EPYC).", "Together these used 13 vCPU-minutes."]}}